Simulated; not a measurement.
{"series": "A free film of a compound in the phase polar orthorhombic (Pca2₁) with (001) faces, 6 layers of cations thick, at its crystal's own lattice, with 2 × (H2O taken up) on each face of the cell, with 1 × (H⁺ taken off on the polarisation's positive face and H⁺ added on its negative one) in the cell", "what_changes": "the compound", "about": "These values are gathered from the members' own records, and the series may have further members that aren't given here. A pair of members is compared in the methods that have both. The methods disagree on it if two put it in opposite orders, each by more than any stated margin, and it's otherwise too close to tell if one is within that margin. Signs are counted likewise. A percentage is null where the mean size is within the margin. Agreement between methods doesn't show that they're right.", "quantities": [{"quantity": "the mean surface energy of its two faces, against free H2O at 0 K, in J/m²", "methods_and_checks": ["Single points, in VASP unless another code is named, on r²SCAN+rVV10 structures that the learned potential PET-MAD searched, at 0 K with static nuclei. One-shot HSE06 is HSE06's energy and levels on r²SCAN+rVV10's orbitals, without self-consistency. It hasn't been checked against measurements. A search with twice the effort, from another seed, found a lower form, by over 0.02 J/m², in 3 of 34 films with an ending or moved ions that keep their phase. The largest gain was 0.09 J/m², or 8% of their mean surface energy. The records give the forms so found, but a film with no such start may have missed as much."], "members": [{"member": "HfO2", "r²SCAN+rVV10": -0.182, "r²SCAN": -0.226, "PBEsol": -0.293, "LDA": -0.626, "one-shot HSE06": -0.096, "HSE06": -0.101}, {"member": "ZrO2", "r²SCAN+rVV10": -0.195, "r²SCAN": -0.23, "PBEsol": -0.288, "LDA": -0.607, "one-shot HSE06": -0.101, "HSE06": -0.106}, {"member": "Hf0.5Zr0.5O2", "r²SCAN+rVV10": -0.192, "r²SCAN": -0.231, "PBEsol": -0.294, "LDA": -0.62, "one-shot HSE06": -0.102, "HSE06": -0.107}], "agreement": {"margin": 0.02, "all methods": {"on_each_member's_sign": {"agree": 3, "disagree": 0}, "on_each_pair's_order": {"agree": 0, "disagree": 0, "too_close_to_tell": 3}}, "r²SCAN against r²SCAN+rVV10": {"on_each_member's_sign": {"agree": 3, "disagree": 0}, "on_each_pair's_order": {"agree": 0, "disagree": 0, "too_close_to_tell": 3}, "mean_difference": -0.0393, "mean_absolute_difference_as_percent_of_the_mean_size": 20.7, "mean_absolute_difference_in_changes_between_members_as_percent_of_their_mean_size": null}, "PBEsol against r²SCAN+rVV10": {"on_each_member's_sign": {"agree": 3, "disagree": 0}, "on_each_pair's_order": {"agree": 0, "disagree": 0, "too_close_to_tell": 3}, "mean_difference": -0.102, "mean_absolute_difference_as_percent_of_the_mean_size": 53.8, "mean_absolute_difference_in_changes_between_members_as_percent_of_their_mean_size": null}, "LDA against r²SCAN+rVV10": {"on_each_member's_sign": {"agree": 3, "disagree": 0}, "on_each_pair's_order": {"agree": 0, "disagree": 0, "too_close_to_tell": 3}, "mean_difference": -0.428, "mean_absolute_difference_as_percent_of_the_mean_size": 225.7, "mean_absolute_difference_in_changes_between_members_as_percent_of_their_mean_size": null}, "one-shot HSE06 against r²SCAN+rVV10": {"on_each_member's_sign": {"agree": 3, "disagree": 0}, "on_each_pair's_order": {"agree": 0, "disagree": 0, "too_close_to_tell": 3}, "mean_difference": 0.09, "mean_absolute_difference_as_percent_of_the_mean_size": 47.5, "mean_absolute_difference_in_changes_between_members_as_percent_of_their_mean_size": null}, "HSE06 against r²SCAN+rVV10": {"on_each_member's_sign": {"agree": 3, "disagree": 0}, "on_each_pair's_order": {"agree": 0, "disagree": 0, "too_close_to_tell": 3}, "mean_difference": 0.085, "mean_absolute_difference_as_percent_of_the_mean_size": 44.8, "mean_absolute_difference_in_changes_between_members_as_percent_of_their_mean_size": null}}}, {"quantity": "the film's energy over the compound's usual crystal, against free H2O at 0 K, in meV per cation", "methods_and_checks": ["Single points, in VASP unless another code is named, on r²SCAN+rVV10 structures that the learned potential PET-MAD searched, at 0 K with static nuclei. One-shot HSE06 is HSE06's energy and levels on r²SCAN+rVV10's orbitals, without self-consistency. It hasn't been checked against measurements. A search with twice the effort, from another seed, found a lower form, by over 0.02 J/m², in 3 of 34 films with an ending or moved ions that keep their phase. The largest gain was 0.09 J/m², or 8% of their mean surface energy. The records give the forms so found, but a film with no such start may have missed as much."], "members": [{"member": "HfO2", "r²SCAN+rVV10": -4.8, "r²SCAN": 0.2, "PBEsol": -20.0, "LDA": -122.0, "one-shot HSE06": 45.7, "HSE06": 44.9}, {"member": "ZrO2", "r²SCAN+rVV10": -19.3, "r²SCAN": -13.8, "PBEsol": -27.8, "LDA": -128.5, "one-shot HSE06": 34.4, "HSE06": 33.3}, {"member": "Hf0.5Zr0.5O2", "r²SCAN+rVV10": -13.6, "r²SCAN": -8.3, "PBEsol": -25.0, "LDA": -126.5, "one-shot HSE06": 38.7, "HSE06": 37.8}], "agreement": {"margin": 3.0, "all methods": {"on_each_member's_sign": {"agree": 0, "disagree": 3}, "on_each_pair's_order": {"agree": 2, "disagree": 0, "too_close_to_tell": 1}}, "r²SCAN against r²SCAN+rVV10": {"on_each_member's_sign": {"agree": 2, "disagree": 0, "too_close_to_tell": 1}, "on_each_pair's_order": {"agree": 3, "disagree": 0}, "mean_difference": 5.27, "mean_absolute_difference_as_percent_of_the_mean_size": 41.9, "mean_absolute_difference_in_changes_between_members_as_percent_of_their_mean_size": 3.4}, "PBEsol against r²SCAN+rVV10": {"on_each_member's_sign": {"agree": 3, "disagree": 0}, "on_each_pair's_order": {"agree": 2, "disagree": 0, "too_close_to_tell": 1}, "mean_difference": -11.7, "mean_absolute_difference_as_percent_of_the_mean_size": 93.1, "mean_absolute_difference_in_changes_between_members_as_percent_of_their_mean_size": 46.2}, "LDA against r²SCAN+rVV10": {"on_each_member's_sign": {"agree": 3, "disagree": 0}, "on_each_pair's_order": {"agree": 2, "disagree": 0, "too_close_to_tell": 1}, "mean_difference": -113.0, "mean_absolute_difference_as_percent_of_the_mean_size": 900.0, "mean_absolute_difference_in_changes_between_members_as_percent_of_their_mean_size": 55.2}, "one-shot HSE06 against r²SCAN+rVV10": {"on_each_member's_sign": {"agree": 0, "disagree": 3}, "on_each_pair's_order": {"agree": 3, "disagree": 0}, "mean_difference": 52.2, "mean_absolute_difference_as_percent_of_the_mean_size": 415.1, "mean_absolute_difference_in_changes_between_members_as_percent_of_their_mean_size": 22.1}, "HSE06 against r²SCAN+rVV10": {"on_each_member's_sign": {"agree": 0, "disagree": 3}, "on_each_pair's_order": {"agree": 3, "disagree": 0}, "mean_difference": 51.2, "mean_absolute_difference_as_percent_of_the_mean_size": 407.7, "mean_absolute_difference_in_changes_between_members_as_percent_of_their_mean_size": 20.0}}}, {"quantity": "the film's gap, in eV", "methods_and_checks": ["Single points, in VASP unless another code is named, on r²SCAN+rVV10 structures that the learned potential PET-MAD searched, at 0 K with static nuclei. One-shot HSE06 is HSE06's energy and levels on r²SCAN+rVV10's orbitals, without self-consistency. The crystals' ionisation energies in HSE06, one-shot or self-consistent, against 9 from photoemission on oxides and GaN: 7% off on average (our mark is 10%), and 3 are too large in size; the changes between them are 71% off (mark 50%), and 24 of 27 go the right way. This missed our marks. A search with twice the effort, from another seed, found a lower form, by over 0.02 J/m², in 3 of 34 films with an ending or moved ions that keep their phase. The largest gain was 0.09 J/m², or 8% of their mean surface energy. The records give the forms so found, but a film with no such start may have missed as much. With hydrogen on the faces, the levels depend on which of several nearly tied arrangements is lowest. In 33 of our first 94 watered films with several forms, those within 0.1 eV of each other differed by over 0.5 eV in the vacuum's step, and by up to 1.9 eV, or 30% of an ionisation energy. One-shot gaps are wider than self-consistent ones by 10% in TiO2, 32% in CeO2, and within 5% of them in our other compounds that had both."], "members": [{"member": "HfO2", "r²SCAN+rVV10": 4.63, "one-shot HSE06": 5.38, "HSE06": 5.23}, {"member": "ZrO2", "r²SCAN+rVV10": 4.32, "one-shot HSE06": 5.56, "HSE06": 5.38}, {"member": "Hf0.5Zr0.5O2", "r²SCAN+rVV10": 4.5, "one-shot HSE06": 5.75, "HSE06": 5.4}], "agreement": {"margin": 0.05, "all methods": {"on_each_member's_sign": {"agree": 3, "disagree": 0}, "on_each_pair's_order": {"agree": 0, "disagree": 2, "too_close_to_tell": 1}}, "one-shot HSE06 against r²SCAN+rVV10": {"on_each_member's_sign": {"agree": 3, "disagree": 0}, "on_each_pair's_order": {"agree": 1, "disagree": 2}, "mean_difference": 1.08, "mean_absolute_difference_as_percent_of_the_mean_size": 24.1, "mean_absolute_difference_in_changes_between_members_as_percent_of_their_mean_size": 161.3}, "HSE06 against r²SCAN+rVV10": {"on_each_member's_sign": {"agree": 3, "disagree": 0}, "on_each_pair's_order": {"agree": 0, "disagree": 2, "too_close_to_tell": 1}, "mean_difference": 0.853, "mean_absolute_difference_as_percent_of_the_mean_size": 19.0, "mean_absolute_difference_in_changes_between_members_as_percent_of_their_mean_size": 148.4}}}, {"quantity": "the crystal's ionisation energy through the film's faces, as their mean, in eV", "methods_and_checks": ["Single points, in VASP unless another code is named, on r²SCAN+rVV10 structures that the learned potential PET-MAD searched, at 0 K with static nuclei. One-shot HSE06 is HSE06's energy and levels on r²SCAN+rVV10's orbitals, without self-consistency. The crystals' ionisation energies in HSE06, one-shot or self-consistent, against 9 from photoemission on oxides and GaN: 7% off on average (our mark is 10%), and 3 are too large in size; the changes between them are 71% off (mark 50%), and 24 of 27 go the right way. This missed our marks. A search with twice the effort, from another seed, found a lower form, by over 0.02 J/m², in 3 of 34 films with an ending or moved ions that keep their phase. The largest gain was 0.09 J/m², or 8% of their mean surface energy. The records give the forms so found, but a film with no such start may have missed as much. With hydrogen on the faces, the levels depend on which of several nearly tied arrangements is lowest. In 33 of our first 94 watered films with several forms, those within 0.1 eV of each other differed by over 0.5 eV in the vacuum's step, and by up to 1.9 eV, or 30% of an ionisation energy. One-shot gaps are wider than self-consistent ones by 10% in TiO2, 32% in CeO2, and within 5% of them in our other compounds that had both."], "members": [{"member": "HfO2", "r²SCAN+rVV10": 5.71, "one-shot HSE06": 6.47, "HSE06": 6.44}, {"member": "ZrO2", "r²SCAN+rVV10": 5.78, "one-shot HSE06": 6.53, "HSE06": 6.5}, {"member": "Hf0.5Zr0.5O2", "r²SCAN+rVV10": 5.75, "one-shot HSE06": 6.5, "HSE06": 6.47}], "agreement": {"margin": 0.05, "all methods": {"on_each_member's_sign": {"agree": 3, "disagree": 0}, "on_each_pair's_order": {"agree": 1, "disagree": 0, "too_close_to_tell": 2}}, "one-shot HSE06 against r²SCAN+rVV10": {"on_each_member's_sign": {"agree": 3, "disagree": 0}, "on_each_pair's_order": {"agree": 1, "disagree": 0, "too_close_to_tell": 2}, "mean_difference": 0.753, "mean_absolute_difference_as_percent_of_the_mean_size": 13.1, "mean_absolute_difference_in_changes_between_members_as_percent_of_their_mean_size": null}, "HSE06 against r²SCAN+rVV10": {"on_each_member's_sign": {"agree": 3, "disagree": 0}, "on_each_pair's_order": {"agree": 1, "disagree": 0, "too_close_to_tell": 2}, "mean_difference": 0.723, "mean_absolute_difference_as_percent_of_the_mean_size": 12.6, "mean_absolute_difference_in_changes_between_members_as_percent_of_their_mean_size": null}}}, {"quantity": "the mean surface stress, in N/m", "methods_and_checks": ["Single points, in VASP unless another code is named, on r²SCAN+rVV10 structures that the learned potential PET-MAD searched, at 0 K with static nuclei. One-shot HSE06 is HSE06's energy and levels on r²SCAN+rVV10's orbitals, without self-consistency. It hasn't been checked against measurements. A search with twice the effort, from another seed, found a lower form, by over 0.02 J/m², in 3 of 34 films with an ending or moved ions that keep their phase. The largest gain was 0.09 J/m², or 8% of their mean surface energy. The records give the forms so found, but a film with no such start may have missed as much."], "members": [{"member": "HfO2", "r²SCAN+rVV10": -0.67}, {"member": "ZrO2", "r²SCAN+rVV10": -0.48}, {"member": "Hf0.5Zr0.5O2", "r²SCAN+rVV10": -0.61}]}, {"quantity": "the vacuum's level beside the polarisation's negative face, over that beside its positive one, in eV", "methods_and_checks": ["Single points, in VASP unless another code is named, on r²SCAN+rVV10 structures that the learned potential PET-MAD searched, at 0 K with static nuclei. One-shot HSE06 is HSE06's energy and levels on r²SCAN+rVV10's orbitals, without self-consistency. It hasn't been checked against measurements. A search with twice the effort, from another seed, found a lower form, by over 0.02 J/m², in 3 of 34 films with an ending or moved ions that keep their phase. The largest gain was 0.09 J/m², or 8% of their mean surface energy. The records give the forms so found, but a film with no such start may have missed as much. With hydrogen on the faces, the levels depend on which of several nearly tied arrangements is lowest. In 33 of our first 94 watered films with several forms, those within 0.1 eV of each other differed by over 0.5 eV in the vacuum's step, and by up to 1.9 eV, or 30% of an ionisation energy."], "members": [{"member": "HfO2", "r²SCAN+rVV10": -0.74, "r²SCAN": -0.75, "PBEsol": -0.69, "LDA": -0.67}, {"member": "ZrO2", "r²SCAN+rVV10": -0.5, "r²SCAN": -0.5, "PBEsol": -0.46, "LDA": -0.46}, {"member": "Hf0.5Zr0.5O2", "r²SCAN+rVV10": -0.53, "r²SCAN": -0.53, "PBEsol": -0.48, "LDA": -0.48}], "agreement": {"margin": 0.05, "all methods": {"on_each_member's_sign": {"agree": 3, "disagree": 0}, "on_each_pair's_order": {"agree": 2, "disagree": 0, "too_close_to_tell": 1}}, "r²SCAN against r²SCAN+rVV10": {"on_each_member's_sign": {"agree": 3, "disagree": 0}, "on_each_pair's_order": {"agree": 2, "disagree": 0, "too_close_to_tell": 1}, "mean_difference": -0.00333, "mean_absolute_difference_as_percent_of_the_mean_size": 0.6, "mean_absolute_difference_in_changes_between_members_as_percent_of_their_mean_size": 4.2}, "PBEsol against r²SCAN+rVV10": {"on_each_member's_sign": {"agree": 3, "disagree": 0}, "on_each_pair's_order": {"agree": 2, "disagree": 0, "too_close_to_tell": 1}, "mean_difference": 0.0467, "mean_absolute_difference_as_percent_of_the_mean_size": 7.9, "mean_absolute_difference_in_changes_between_members_as_percent_of_their_mean_size": 4.2}, "LDA against r²SCAN+rVV10": {"on_each_member's_sign": {"agree": 3, "disagree": 0}, "on_each_pair's_order": {"agree": 2, "disagree": 0, "too_close_to_tell": 1}, "mean_difference": 0.0533, "mean_absolute_difference_as_percent_of_the_mean_size": 9.0, "mean_absolute_difference_in_changes_between_members_as_percent_of_their_mean_size": 12.5}}}, {"quantity": "the polar shift in the film's middle, as a percentage of the crystal's", "methods_and_checks": ["Single points, in VASP unless another code is named, on r²SCAN+rVV10 structures that the learned potential PET-MAD searched, at 0 K with static nuclei. One-shot HSE06 is HSE06's energy and levels on r²SCAN+rVV10's orbitals, without self-consistency. It hasn't been checked against measurements. A search with twice the effort, from another seed, found a lower form, by over 0.02 J/m², in 3 of 34 films with an ending or moved ions that keep their phase. The largest gain was 0.09 J/m², or 8% of their mean surface energy. The records give the forms so found, but a film with no such start may have missed as much. With hydrogen on the faces, the levels depend on which of several nearly tied arrangements is lowest. In 33 of our first 94 watered films with several forms, those within 0.1 eV of each other differed by over 0.5 eV in the vacuum's step, and by up to 1.9 eV, or 30% of an ionisation energy."], "members": [{"member": "HfO2", "r²SCAN+rVV10": 108.0}, {"member": "ZrO2", "r²SCAN+rVV10": 108.0}, {"member": "Hf0.5Zr0.5O2", "r²SCAN+rVV10": 108.0}]}]}